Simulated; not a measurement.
{"material": "Pt₂Sn₃", "family": "compounds of solder joints and wire bonds", "design": {"compound": "Pt2Sn3", "pad": "Pt", "solder": "Sn"}, "formula": "Pt2Sn3", "started_from": "a measured structure of the plain compound (Zeitschrift für Metallkunde 40, 405, 1949; Crystallography Open Database 1522860)", "space_group_of_that_start": "P6_3/mmc", "method": "r²SCAN, at 0 K, with the cell and atoms relaxed and without spin–orbit coupling", "check_against_measurements": {"summary": "For plain compounds the change of volume passed its check against diffraction, where differences between two missed by 1.6 percentage points (root mean square, 106 crystals), or 2.1 for those of Fe and Co (19). Differences in the heat missed calorimetry's by 11 kJ for each mole of atoms on 44 crystals, and by 9 on 8 of Fe and Co. Young's modulus was compared with measurements on 15, one of them calculated in another structure, while Fe₃Al, tried later, gave no value. The energy above rivals is unchecked.", "properties": {"change of volume": {"bar": "met", "least_change_taken_as_resolved": "2.2 percentage points"}, "heat of reaction": {"bar": "missed, with an error in a change of 11 kJ for each mole of atoms, against a bar of 8 and 27 for predicting no change", "least_change_taken_as_resolved": "11.1 kJ/mol of atoms"}, "Young's modulus": {"bar": "missed, with an error in a ratio of a factor of 1.33, against a bar of 1.22 and 1.58 for predicting no change", "least_change_taken_as_resolved": "34%"}}}, "warnings": "The compound is in the lowest of the ordered structures that were tried, which isn't always the one that is known, and it may form only when hot or under pressure. Most measured compounds of Cu, Ni, Fe and Co give out more heat than is calculated, so a positive heat needn't mean that one doesn't form. The rivals are the elements and a list of binary compounds, calculated in the same way, with no solid solutions or ternary compounds. Phonons aren't tested.", "volume_change_on_forming_from_the_solid_elements_percent": -4.7, "heat_of_formation_kJ_per_mole_of_atoms": -56.7, "energy_above_its_rivals_kJ_per_mole_of_atoms": -0.62, "rivals_lowest_mixture_by_shares_of_the_atoms": {"PtSn": 0.4, "PtSn2": 0.6}, "largest_move_of_an_atom_on_relaxing_angstrom": 0.01, "largest_strain_of_the_cells_shape_percent": 0.0, "passes_the_test_of_stability": true, "test_of_stability": "On relaxing, no atom moves by over 0.6 Å and the cell's shape strains by at most 12%. The crystal also lies at most 5 kJ for each mole of atoms above its rivals, or, if the compound without additives already lies above its own rivals, at most 5 kJ more than that.", "volume_cubic_angstrom_per_atom": 21.589, "density_g_per_cm3": 11.48, "structure_before_relaxing": {"cell_angstrom": [[4.334, 0.0, 0.0], [-2.167, 3.7534, 0.0], [0.0, 0.0, 12.96]], "symbols": ["Pt", "Pt", "Pt", "Pt", "Sn", "Sn", "Sn", "Sn", "Sn", "Sn"], "fractional_positions": [[0.33333, 0.66667, 0.143], [0.66667, 0.33333, 0.857], [0.66667, 0.33333, 0.643], [0.33333, 0.66667, 0.357], [0.0, 0.0, 0.25], [0.0, 0.0, 0.75], [0.33333, 0.66667, 0.57], [0.66667, 0.33333, 0.43], [0.66667, 0.33333, 0.07], [0.33333, 0.66667, 0.93]]}, "structure_after_relaxing": {"cell_angstrom": [[4.3693, 0.0, -0.0], [-2.1846, 3.7839, 0.0], [0.0, 0.0, 13.0583]], "symbols": ["Pt", "Pt", "Pt", "Pt", "Sn", "Sn", "Sn", "Sn", "Sn", "Sn"], "fractional_positions": [[0.33333, 0.66667, 0.14296], [0.66667, 0.33333, 0.85704], [0.66667, 0.33333, 0.64296], [0.33333, 0.66667, 0.35704], [-0.0, -0.0, 0.25], [-0.0, -0.0, 0.75], [0.33333, 0.66667, 0.571], [0.66667, 0.33333, 0.429], [0.66667, 0.33333, 0.071], [0.33333, 0.66667, 0.929]]}, "hill_moduli_GPa": {"young": 96.5, "bulk": 118.8, "shear": 35.3}, "elastic_constants_in_the_relaxed_structures_axes_GPa": [[166.8, 107.5, 77.7, -0.0, 0.0, -0.0], [107.5, 166.8, 77.7, -0.0, 0.0, -0.0], [77.7, 77.7, 210.3, -0.0, 0.0, -0.0], [-0.0, -0.0, -0.0, 30.7, 0.0, 0.0], [0.0, 0.0, 0.0, 0.0, 30.7, -0.0], [-0.0, -0.0, -0.0, 0.0, -0.0, 29.7]], "elasticity": "Voigt order xx, yy, zz, yz, xz, xy, with engineering shears, from stresses under strains of about 1% with the atoms relaxed. The moduli are Hill's means for random grains.", "run_times": ["r²SCAN relaxation of the cell, 2 runs (10 atoms): 7 to 25 s each on 16 vCPUs (AMD EPYC).", "r²SCAN relaxation in a strained cell, 5 runs (10 atoms): 14 to 213 s each on 16 vCPUs (AMD EPYC, Intel Xeon).", "r²SCAN bands in the DFT code (10 atoms): 7 s on 16 vCPUs (AMD EPYC)."]}